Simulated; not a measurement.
{"formula": "Ni12B5As", "space_group": "Immm", "property": "electric field gradients and quadrupole couplings", "method": {"name": "r²SCAN", "program": "our DFT code", "known_error": "In our tests on 74 crystals, 83 quadrupole couplings of various elements lay typically 10% from the measured ones, and within 25% four times in five, though small ones can be far off."}, "notes": ["The gradients are for atoms at rest. Vzz is the tensor's principal value of largest size. A coupling is the size of eQVzz/h, for the isotope's tabulated quadrupole moment Q (Stone, IAEA, INDC(NDS)-0833, 2021). A site's number counts its element's sites in the structure's order."], "caution": "Some of these results are doubtful; see the notes after them.", "structure": {"cell": {"a": 6.63, "b": 6.677, "c": 7.489}, "sites": [["Ni", "8l", 0, 0.1849, 0.2289], ["Ni", "8m", 0.3151, 0, 0.326], ["Ni", "8n", 0.2828, 0.1812, 0], ["B", "2a", 0, 0, 0], ["B", "4g", 0, 0.3426, 0], ["B", "4j", 0.5, 0, 0.1192], ["As", "2c", 0.5, 0.5, 0]], "relaxed_in": "r²SCAN", "starting_structure": "a calculated one from the Alexandria database"}, "values": {"sites": {"Ni1": {"Vzz_1e21_V_per_m2": -3.93, "asymmetry": 0.98, "isotope": "61Ni", "quadrupole_coupling_size_MHz": 15.4, "highest_NQR_line_MHz": 8.84}, "Ni2": {"Vzz_1e21_V_per_m2": -3.93, "asymmetry": 0.38, "isotope": "61Ni", "quadrupole_coupling_size_MHz": 15.4, "highest_NQR_line_MHz": 7.88}, "Ni3": {"Vzz_1e21_V_per_m2": -4.15, "asymmetry": 0.78, "isotope": "61Ni", "quadrupole_coupling_size_MHz": 16.3, "highest_NQR_line_MHz": 8.92}, "B1": {"Vzz_1e21_V_per_m2": -0.74, "asymmetry": 0.63, "isotope": "11B", "quadrupole_coupling_size_MHz": 0.729, "highest_NQR_line_MHz": 0.388}, "B2": {"Vzz_1e21_V_per_m2": 0.91, "asymmetry": 0.74, "isotope": "11B", "quadrupole_coupling_size_MHz": 0.891, "highest_NQR_line_MHz": 0.484}, "B3": {"Vzz_1e21_V_per_m2": 0.62, "asymmetry": 0.14, "isotope": "11B", "quadrupole_coupling_size_MHz": 0.611, "highest_NQR_line_MHz": 0.307}, "As": {"Vzz_1e21_V_per_m2": -5.79, "asymmetry": 0.46, "Vzz_axis": "along c", "isotope": "75As", "quadrupole_coupling_size_MHz": 43.5, "highest_NQR_line_MHz": 22.5}}}, "ground_state": {"method": "r²SCAN", "program": "our DFT code", "energy_above_hull_meV_per_atom": 53, "magnetic_order": "none"}, "notes_on_the_results": {"notes": ["By Löwdin's projections, As's p orbital along the axis of Vzz holds 1.33 electrons, and the two across it 1.28 each on average. These counts move charge from anions to cations, so they compare only between sites with like neighbours, and to about 0.03 electron. In our tests an imbalance of under 0.2 electron followed the gradient poorly.", "The gradient at Ni1, Ni2 and Ni3 is less sure than the known error says. In our repeats of gradients over 0.3 × 10²¹ V/m² that passed our other checks, our DFT code's and VASP's sizes differed by over a quarter at 17 of 48 sites of Ni and 12 of 44 of Ir, against 4% of all others.", "At Ni1, Ni2, Ni3, B1, B2 and B3, a coarser mesh of k-points may change the gradient by up to a quarter, or by 0.04 × 10²¹ V/m² where it is small.", "Where the asymmetry is near 1, Vzz's sign and axis say little."]}, "run_times": {"this_property": ["Our DFT code, r²SCAN single point with electric field gradients, 2 runs (18 atoms): 28 s (8×8×8 k-mesh) and 59 s (11×11×11 k-mesh) on 16 vCPUs (Intel Xeon).", "Our DFT code, r²SCAN single point (18 atoms, 8×8×8 k-mesh): 29 s on 16 vCPUs (Intel Xeon).", "Together these used 31 vCPU-minutes."]}}